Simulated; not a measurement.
{"formula": "NbFe4In", "space_group": "F-43m", "property": "relaxed structure and formation energy", "method": {"name": "r²SCAN", "program": "dft", "known_error": "On magnetic metals in our tests, it missed measured formation enthalpies by 0.08 eV per atom and volumes by 2% on average. Its competing phases and elements may have used any of our builds. Put on one zero, their energies agreed within 0.13 meV per atom in nine of ten, but about one magnetic run in fifty ended in another state."}, "notes": ["A learned potential took the relaxation's first steps, and DFT finished it. No distortion of lower symmetry was looked for, except any that an order of spins or orbitals brings, so the crystal may be unstable against one.", "The hull is built from a list of measured and predicted phases of these elements, in the same method. Most of those were relaxed by a learned potential and then loosely by DFT, which in a few left the potential's cell as it was.", "In our tests the cohesive energies of 22 transition metals missed by 0.4 eV per atom on average, and a compound carries its elements' errors in proportion.", "The states at the Fermi level are averaged over about 0.1 eV.", "Our list of phases has no other structure of this formula, so none was compared.", "r²SCAN puts the magnetic metals Cr, Fe and Co too low in energy beside many of their compounds, so one that has been made can seem unstable, most of all where that element is among its competing phases. In our tests, the formation energies of CoSb, Co₂P, Zr₂Co, HfCo₂, FeGe, FeSi and Cr₃Si lay about 0.1 to 0.2 eV per atom above measured ones, but those of Pt's alloys with Cr or Fe (CrPt₃, FePt, FePt₃ and Fe₃Pt) lay about as far below.", "r²SCAN can give a metal moments that are too large, or that the real one lacks, and can choose the wrong order."], "structure": {"cell": {"a": 6.946}, "sites": [["Nb", "4a", 0, 0, 0], ["Fe", "16e", 0.6252, 0.6252, 0.6252], ["In", "4c", 0.25, 0.25, 0.25]], "relaxed_in": "r²SCAN", "before_relaxation": {"source": "a calculated one from the Alexandria database", "space_group": "F-43m", "cell": {"a": 6.897}, "sites": [["Nb", "4a", 0, 0, 0], ["Fe", "16e", 0.6255, 0.6255, 0.6255], ["In", "4c", 0.25, 0.25, 0.25]]}}, "values": {"formation_energy_eV_per_atom": -0.018, "energy_above_hull_meV_per_atom": 25, "cohesive_energy_eV_per_atom": 4.6, "band_gap_eV": 0.0, "states_at_fermi_level_per_eV_per_atom": 0.43, "unenhanced_sommerfeld_coefficient_mJ_per_K2_per_mol_of_atoms": 1.02, "density_g_per_cm3": 8.55, "volume_Å3_per_atom": 13.96, "magnetic_order": "ferrimagnetic", "kind_of_order_is_decided_in_this_method": true, "net_moment_μB_per_formula_unit": 8.07, "dimensions_of_bonding": 3, "is_polar": false, "nearest_neighbours_Å": {"Fe–Fe": 2.45, "Fe–In": 2.88, "Nb–Fe": 2.88}, "neighbours": {"Nb": "12 Fe at 2.88 Å and 4 In at 3.01 Å", "Fe": "6 Fe (3 at 2.45 and 3 at 2.46 Å), 3 Nb at 2.88 Å and 3 In at 2.88 Å [icosahedron]", "In": "12 Fe at 2.88 Å and 4 Nb at 3.01 Å"}, "lowest_mixture_of_other_formulas": [{"formula": "NbFe5", "space_group": "F-43m", "share_of_atoms": 0.6, "formation_energy_eV_per_atom": -0.019, "structure_is_from": "Alexandria"}, {"formula": "Nb2In5", "space_group": "P4/mbm", "share_of_atoms": 0.233, "formation_energy_eV_per_atom": -0.135, "structure_is_by_analogy": true}, {"formula": "Fe", "share_of_atoms": 0.167}], "energy_above_that_mixture_meV_per_atom": 25}, "notes_on_the_results": {"notes": ["The formation energy is relative to bcc Nb, ferromagnetic bcc Fe and tetragonal In.", "The relaxed crystal is itself among the listed phases, one from Alexandria."]}, "run_times": {"relaxation_and_ground_state": ["The learned potential PET-OMat, first guess at the structure, which DFT may not use (6 atoms): 11 s on 4 vCPUs (Intel Xeon).", "r²SCAN single point (6 atoms, 5×5×5 k-mesh, spin-polarised): 10 s on 4 vCPUs (AMD EPYC).", "r²SCAN relaxation (6 atoms, 8×8×8 k-mesh, spin-polarised, 6 steps): 13 s on 4 vCPUs (AMD EPYC).", "r²SCAN relaxation, 2 runs (12 atoms, 216 k-points, spin-polarised): 10 s (2 steps) and 17 s (8 steps) on 16 vCPUs (AMD EPYC).", "r²SCAN single point, 11 runs: from 6 s (6 atoms, 8×8×8 k-mesh, light settings) to 59 s (6 atoms, 8×8×8 k-mesh, spin-polarised, light settings) on 4 vCPUs (AMD EPYC), summing to 4.1 min.", "r²SCAN single point, 3 runs (12 atoms, spin-polarised): from 11 s (256 k-points, light settings) to 13 s (512 k-points) on 16 vCPUs (AMD EPYC), summing to 35 s.", "r²SCAN single point with band energies (6 atoms, 1,024 k-points, bands at 108 k-points, spin-polarised): 28 s on 4 vCPUs (AMD EPYC).", "Together these used 37 vCPU-minutes."]}}